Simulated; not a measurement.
{"formula": "HfNbMo4", "space_group": "F-43m", "property": "plasma frequency and Fermi velocity", "method": {"name": "r²SCAN", "program": "The DFT code and BoltzTraP2 26.3.1", "known_error": "In our tests on 28 metals, its plasma frequencies missed the measured ones by 13% in the median and were mostly too high, most of all in the magnets Fe and FeSn, at 1.7 and 2.6 times the measured."}, "notes": ["BoltzTraP2 interpolated the bands from 73 irreducible k-points. The sums over the Fermi surface are at 300 K, without spin–orbit coupling. The plasma frequency is Drude's, unscreened. All electrons are taken to have one mean free path λ, which isn't calculated. Correlations that make electrons heavier are left out."], "structure": {"cell": {"a": 7.491}, "sites": [["Hf", "4a", 0, 0, 0], ["Nb", "4c", 0.25, 0.25, 0.25], ["Mo", "16e", 0.6248, 0.6248, 0.6248]], "relaxed_in": "r²SCAN", "starting_structure": "a calculated one from the Alexandria database"}, "values": {"plasma_frequency_eV": 4.68, "rms_fermi_velocity_1e5_m_per_s": 5.17, "resistivity_times_mean_free_path_1e-16_ohm_m2": 12.3}, "ground_state": {"method": "r²SCAN", "program": "dft", "energy_above_hull_meV_per_atom": 83, "magnetic_order": "none"}, "notes_on_the_results": {"notes": ["On their own k-mesh, these sums have 0.55 states per eV and atom at the Fermi level."]}, "run_times": {"this_property": ["r²SCAN single point with band energies, 3 runs (6 atoms, 432 k-points): from 16 s (bands at 35 k-points) to 81 s (bands at 320 k-points) on 4 vCPUs (Intel Xeon), summing to 1.9 min.", "BoltzTraP2, band interpolation and Boltzmann transport, 2 runs (6 atoms, 8 bands): 7 s (35 irreducible k-points) and 7 s (73 irreducible k-points) on 4 vCPUs (AMD EPYC).", "Together these used 8.7 vCPU-minutes."]}}